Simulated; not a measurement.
{"formula": "ZrSiS", "space_group": "P4/nmm", "property": "the elastic constants, and the bulk, shear and Young's moduli", "method": {"name": "small strains, starting from the crystal as relaxed in revPBE+D3", "program": "our DFT code", "run_in": "revPBE+D3", "as_run": ["Our DFT code strained the relaxed crystal, in revPBE+D3."], "in_general": "The cell is strained slightly along each independent direction, its atoms are relaxed, and the elastic constants are read from the stresses, in the ground state's own method and magnetic order. The moduli are Hill's means for a dense polycrystal at 0 K. They say how a perfect crystal gives at first, and nothing of when it yields or breaks. Our DFT code, VASP or ABINIT gives the forces and stresses, and our own scripts fit the constants to them. Outside our DFT code they also relax the atoms, and they correct VASP's stress for its cutoff."}, "notes": ["Our DFT code strained the relaxed crystal, in revPBE+D3."], "values": {"bulk_modulus_in_GPa": 145, "shear_modulus_in_GPa": 104, "Young's_modulus_in_GPa": 253}, "structure": {"origin_choice": 2, "cell": {"a": 3.496, "c": 7.977}, "sites": [["Zr", "2c", 0.25, 0.25, 0.2705], ["Si", "2a", 0.75, 0.25, 0], ["S", "2c", 0.25, 0.25, 0.6205]], "relaxed_in": "revPBE+D3", "starting_structure": "a measured one from the Crystallography Open Database"}, "notes_on_the_results": {"notes": ["Elastic constants in GPa (atoms relaxed under strains of about 2%, x along a and y in the plane of a and b): C₁₁ = 282, C₁₂ = 85.4, C₁₃ = 81.0, C₃₃ = 248, C₄₄ = 96.0, C₆₆ = 152.", "A polycrystal, by Hill's mean: bulk modulus 145 GPa, shear modulus 104 GPa, Young's modulus 253 GPa, Poisson's ratio 0.21."]}, "run_times": {"this_calculation": ["Our DFT code, revPBE+D3 relaxation in a fixed cell for the elastic constants, 4 runs (6 atoms, 3,249 k-points): from 19 s (5 steps) to 34 s (4 steps) on 16 vCPUs, summing to 1.8 min."]}}